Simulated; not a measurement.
{"formula": "YNi", "space_group": "Pnma", "property": "relaxed structure and ground state", "method": {"name": "BLYP", "program": "dft", "in_general": "The crystal is relaxed with density functional theory in a plane-wave PAW code, using BLYP, a GGA functional, with spin. DFT starts from a learned potential's guess (PET-MAD or PET-OMat) where that lies near the starting structure, and from the starting structure too where the guess goes far. A few collinear magnetic orders are tried wherever a moment survives, and the relaxation keeps the starting symmetry unless such an order lowers it. All this is at 0 K, for perfectly ordered crystals, without zero-point energy, spin–orbit coupling, a Hubbard U or long-range dispersion forces."}, "values": {"volume_Å3_per_atom": 20.96, "density_g_per_cm3": 5.85, "formation_energy_eV_per_atom": -0.574, "band_gap_eV": 0.0, "magnetic_order": "none"}, "structure": {"cell": {"a": 7.18, "b": 4.236, "c": 5.513}, "sites": [["Y", "4c", 0.1811, 0.25, 0.1346], ["Ni", "4c", 0.0379, 0.25, 0.6285]], "relaxed_in": "BLYP", "starting_structure": "a measured one from the Crystallography Open Database", "before_relaxation": {"space_group": "Pnma", "cell": {"a": 7.156, "b": 4.124, "c": 5.515}, "sites": [["Y", "4c", 0.1798, 0.25, 0.1325], ["Ni", "4c", 0.0357, 0.25, 0.6233]]}}, "measured": ["Measured at an unlisted temperature: a = 7.156 Å, b = 4.124 Å and c = 5.515 Å (Klepp and Parthé, Acta Crystallographica B 36, 3093, 1980; COD 2106095). The relaxed volume is 3.0% larger. In the measured cell, the relaxed fractional coordinates put every atom within 0.04 Å of its measured place."], "notes_on_the_results": {"notes": ["Relaxed YNi: space group Pnma, 8 atoms in the primitive cell, 20.96 Å³ per atom, 5.85 g/cm³", "Neighbours: Y has 7 Ni at 2.91 to 2.97 Å and 6 Y (4 at 3.61 and 2 at 3.67 Å). Ni has 2 Ni at 2.61 Å (109° apart) and 7 Y at 2.91 to 2.97 Å.", "Formation energy: −0.574 eV per atom, from hcp Y (space group P6_3/mmc) and ferromagnetic fcc Ni (space group Fm-3m).", "Magnetism: no moments. No lower state came from starting with parallel or opposed spins.", "Band gap (BLYP): none, so it is a metal. The density of states at the Fermi level, averaged over about 0.1 eV, is 0.80 per eV per atom."]}, "run_times": {"this_calculation": ["BLYP single point, 11 runs (8 atoms): from 8 s (200 k-points, light settings) to 25 s (200 k-points, spin-polarised, light settings) on 4 vCPUs (Intel Xeon), summing to 2.5 min.", "BLYP single point, 2 runs (16 atoms, spin-polarised, light settings): 14 s (5×5×5 k-mesh) and 15 s (112 k-points) on 16 vCPUs (AMD EPYC).", "BLYP relaxation (8 atoms, 240 k-points, 7 steps): 20 s on 4 vCPUs (Intel Xeon).", "BLYP single point with band energies (8 atoms, 280 k-points, bands at 246 k-points): 14 s on 4 vCPUs (Intel Xeon).", "Together these used 20 vCPU-minutes."]}}